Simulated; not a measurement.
{"formula": "C10H20CaN2O8S2", "space_group": "P-1", "property": "surface energy and band edges", "of": {"face": "(1 0 0)", "termination": "O, with H (out of OH) at 0.73 Å, half a plane of H at 1.32 Å, S at 1.42 Å, C at 1.54 Å, H at 1.77 Å, O (out of OH) at 1.88 Å, 2 H at 1.99 Å, O at 2.27 Å, C at 2.48 Å and H at 2.76 Å beneath it as cut"}, "method": {"name": "r²SCAN+rVV10 on a slab, with HSE06 for the band edges that are marked so", "program": "dft", "known_error": "In our tests on ten faces, ionisation energies were on average 0.4 eV off in HSE06 and 0.8 in r²SCAN, and up to 1.1 and 1.7 too low (MgO), and seven faces' affinities 0.3 and 0.4 eV off on average, and up to 0.9 and 1.2; the surface energy is untested."}, "notes": ["The band edges are the crystal's own, and leave out the face's states in the gap.", "Layers, chains or molecules can stay where the learned potential left them, with forces under the limit, so the outer atoms' moves are unsure.", "The cut isn't flat, but goes round some atoms.", "The cut breaks 2.8 Ca–O (2.35 Å) bonds per nm², for the two new faces together.", "The slab is bare and stoichiometric. A learned potential (PET-OMat) chose its cut and starting positions, from which r²SCAN+rVV10 relaxed it, with its middle held. A reconstruction may have been missed.", "The remaining notes are on the crystal's structure and ground state.", "The gap in r²SCAN+rVV10 is typically 20 to 30% too narrow, by our tests."], "structure": {"cell": {"a": 5.472, "b": 7.818, "c": 9.572, "alpha": 72.01, "beta": 84.53, "gamma": 91.06}, "sites": [["Ca", "1a", 0, 0, 0], ["C", "2i", 0.058, 0.5716, 0.1871], ["C", "2i", 0.2073, 0.598, 0.5902], ["C", "2i", 0.2098, 0.7804, 0.4721], ["C", "2i", 0.2825, 0.5694, 0.0859], ["C", "2i", 0.4556, 0.82, 0.3773], ["O", "2i", 0.0767, 0.2974, 0.8369], ["O", "2i", 0.2623, 0.9321, 0.8172], ["O", "2i", 0.3211, 0.0241, 0.1279], ["O", "2i", 0.3928, 0.1645, 0.3152], ["N", "2i", 0.0099, 0.4254, 0.3046], ["H", "2i", 0.0593, 0.7848, 0.4036], ["H", "2i", 0.1196, 0.3196, 0.3125], ["H", "2i", 0.1824, 0.8841, 0.5262], ["H", "2i", 0.2086, 0.4888, 0.5409], ["H", "2i", 0.2309, 0.5944, 0.9742], ["H", "2i", 0.3715, 0.5898, 0.6484], ["H", "2i", 0.371, 0.4422, 0.1211], ["H", "2i", 0.4122, 0.6797, 0.0812], ["H", "2i", 0.3961, 0.1782, 0.5545], ["H", "2i", 0.4954, 0.7239, 0.3171], ["S", "2i", 0.4772, 0.0355, 0.2413]], "relaxed_in": "r²SCAN+rVV10", "starting_structure": "a measured one from the Crystallography Open Database", "slab": {"atoms": 172, "thickness_A": 21.8, "surface_cell": {"a": 7.82, "b": 9.57, "gamma": 72.0}}}, "values": {"surface_energy_J_per_m2": 0.32, "ionisation_energy_eV": 8.13, "electron_affinity_eV": 2.54, "ionisation_energy_hse06_eV": 8.83, "electron_affinity_hse06_eV": 2.09, "gap_at_face_eV": 4.7, "filled_surface_states_above_valence_top_eV": 0.89, "tensile_surface_stress_averaged_over_directions_N_per_m": 0.2, "outer_atoms_move_out_from_slab_middle_A": {"O": -0.09}}, "ground_state": {"method": "r²SCAN+rVV10", "program": "dft", "energy_above_hull_meV_per_atom": 114, "magnetic_order": "none"}, "notes_on_the_results": {"notes": ["The remaining notes are on the crystal's structure and ground state.", "Its volume ends 5% smaller than in the measured structure from which it began. The calculation leaves out thermal and zero-point expansion."]}, "run_times": {"this_property": ["The learned potential PET-OMat, first guess at the structure, which DFT may not use (43 atoms): 18 s on 4 vCPUs (AMD EPYC).", "The learned potential PET-OMat, screening and relaxations of candidate slabs, 5 runs: from 7 s (at most 128 atoms) to 11 min (at most 200 atoms, 10 faces) on 16 vCPUs, summing to 26 min.", "r²SCAN+rVV10 relaxation in a fixed cell, 6 runs (cell with vacuum): from 65 s (86 atoms, 6 k-points, 12 steps) to 4.5 min (129 atoms, 4 k-points, 21 steps) on 16 vCPUs, summing to 14 min.", "r²SCAN+rVV10 single point, 12 runs: from 11 s (43 atoms, 32 k-points) to 98 s (215 atoms, 6 k-points, cell with vacuum) on 16 vCPUs (Intel Xeon), summing to 7.5 min.", "r²SCAN+rVV10 single point with band energies, 5 runs: from 7 s (43 atoms, 24 k-points, bands at 1 k-point) to 7.4 min (215 atoms, 6 k-points, bands at 14 k-points, cell with vacuum) on 16 vCPUs, summing to 9.6 min.", "HSE06 single point with band energies (43 atoms, 18 k-points, bands at 6 k-points): 44 s on 16 vCPUs (AMD EPYC).", "HSE06 single point, 3 runs (cell with vacuum): from 2.9 min to 4.3 min (both of those: 129 atoms, 4 k-points) on 16 vCPUs (Intel Xeon), summing to 10 min.", "Together these used 18 vCPU-hours.", "These runs were for 3 cuts of its faces together."]}}